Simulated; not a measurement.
{"formula": "Eu3In2P4", "space_group": "Pnnm", "property": "Mössbauer parameters", "of": {"nucleus": "151Eu"}, "method": {"name": "r²SCAN+rVV10", "program": "dft", "known_error": "In our tests its isomer shifts missed 26 measured ones by 1.3 mm/s on average, of a range of 14."}, "notes": ["The parameters are for atoms at rest. Velocities are for the γ ray of 21.54 keV. The coupling is eQVzz, for the ground level's tabulated quadrupole moment Q of +903 mb (Stone, IAEA, INDC(NDS)-0833, 2021). A site's number counts its element's sites in the structure's order.", "The isomer shift is against EuF₃, from the density at the nucleus by a straight line that is fitted to the measured shifts of 26 sites. It spreads the shifts of Eu(II) about half as widely again as they are measured. For Eu(III) it has held only in oxides and a fluoride. Beside Cl and Br, r²SCAN left that ion partly divalent, and its shift 4 mm/s too low. We haven't compared this nucleus's calculated couplings with measured ones.", "Spin–orbit coupling is left out, which can move the gradients at and beside Eu and In. In our tests it moved some heavy elements' by next to nothing, and Bi's in Bi₂Se₃ by over half.", "The gradients are those of the magnetic state, whose order, uneven filling of the orbitals or slight distortion can give a site a gradient or an asymmetry that the structure's symmetry forbids.", "In a metal, Eu that is really trivalent or of intermediate valence can come out too nearly divalent, with a shift that is several mm/s too low.", "Where the asymmetry is near 1, the signs and Vzz's axis say little.", "The remaining notes are on the crystal's structure and ground state.", "r²SCAN can make the volume of a compound of divalent Eu 5% too small."], "caution": "The crystal's structure or ground state is in some doubt; see the notes after the results.", "structure": {"cell": {"a": 6.549, "b": 15.943, "c": 4.272}, "sites": [["Eu", "2a", 0, 0, 0], ["Eu", "4g", 0.2903, 0.1974, 0], ["In", "4g", 0.1425, 0.4114, 0], ["P", "4g", 0.2301, 0.8298, 0], ["P", "4g", 0.2472, 0.5692, 0]], "relaxed_in": "r²SCAN+rVV10", "starting_structure": "a measured one from the Crystallography Open Database"}, "values": {"sites": {"Eu1": {"isomer_shift_mm_per_s": -8.5, "quadrupole_coupling_mm_per_s": 10.19, "Vzz_1e21_V_per_m2": 8.11, "asymmetry": 0.82, "Vzz_axis": "at 84° to its shortest bond (to P)"}, "Eu2": {"isomer_shift_mm_per_s": -10.2, "quadrupole_coupling_mm_per_s": 8.98, "Vzz_1e21_V_per_m2": 7.14, "asymmetry": 0.02, "Vzz_axis": "along a (towards a neighbouring P)"}}, "mean_isomer_shift_mm_per_s": -9.6}, "ground_state": {"method": "r²SCAN+rVV10", "program": "dft", "energy_above_hull_meV_per_atom": 0, "magnetic_order": "ferromagnetic"}, "notes_on_the_results": {"notes": ["No hyperfine field is given, since in our tests at Eu and Gd its contact part was 3 to 8 times the whole measured field.", "The remaining notes are on the crystal's structure and ground state.", "Learned potentials relaxed some other structures of this formula and put them higher, and DFT didn't calculate them, so one may still be lower.", "r²SCAN puts europium's filled 4f states too high, which often closes a gap, and then makes its magnetic order unreliable. In that functional the crystal's electrons nearly fill whole bands, so the real one may well be a semiconductor.", "r²SCAN+rVV10 can choose the wrong magnetic order in a metal."]}, "run_times": {"this_property": ["r²SCAN+rVV10 single point with electric field gradients, 2 runs (18 atoms, spin-polarised): 2.0 min (192 k-points) and 2.4 min (420 k-points) on 16 vCPUs (AMD EPYC)."]}}